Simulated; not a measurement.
{"formula": "MgIn2S4", "space_group": "Fd-3m", "property": "point defect", "of": {"defect": "Mg on In's site"}, "method": {"name": "r²SCAN supercell at one k-point, searched from several starting structures in PBEsol, corrected for its size, and set against HSE06's band edges", "program": "VASP 6.6.1, with our DFT code for the band edges and the permittivity, and pydefect 0.10.1 for the correction"}, "notes": ["Only the nearest neighbours are listed, so longer bonds may be left out.", "The remaining notes are on the crystal's structure and ground state.", "The gap in r²SCAN is typically 20 to 30% too narrow, by our tests."], "caution": "Some of these results are doubtful; see the notes after them.", "values": {"stable_charges": null, "transition_levels": null, "formation_energy_with_fermi_level_at_valence_band_top_eV": null, "formation_energy_with_fermi_level_in_mid_gap_eV": null}, "structure": {"origin_choice": 2, "cell": {"a": 10.8}, "sites": [["Mg", "8a", 0.125, 0.125, 0.125], ["In", "16d", 0.5, 0.5, 0.5], ["S", "32e", 0.257, 0.257, 0.257]], "relaxed_in": "r²SCAN", "starting_structure": "a calculated one from the Materials Project"}, "ground_state": {"method": "r²SCAN", "program": "our DFT code", "energy_above_hull_meV_per_atom": 0, "magnetic_order": "none"}, "notes_on_the_results": {"notes": ["Charges from +3 to −1 were calculated, in a supercell of 56 atoms whose images lie 10.8 Å apart. There, at one mean-value k-point, away from Γ, VASP relaxed 14 defect structures with PBEsol, and then, with r²SCAN, the best at each charge that the defect held. A relaxation stops, often at its first step in the second functional, once it is predicted to gain under 4 meV more in the first or 8 meV in the second, and that gain is counted. One that runs out of steps may have up to 50 meV left. The size correction (after Kumagai and Oba) uses a static permittivity of 11.4.", "The band edges are HSE06's, by our DFT code, 2.7 eV apart. Aligned by the mean electrostatic potential, HSE06's valence-band top lies 0.38 eV below r²SCAN's, and its conduction-band bottom 0.17 eV above r²SCAN's, whose gap is 2.20 eV with the supercell's settings. Unless it is said below, a deep level stays put while those edges move, so its depth changes by that edge's shift.", "The defect's levels aren't settled, since at a charge of +3 the whole cell rearranged. Started from the same rearrangement, the perfect supercell gains nothing that matters in PBEsol, so the rearrangement is the defect's own, and reaches too far for this cell.", "The study goes on without counting those runs of the defect, so none of the numbers below is settled. That leaves no calculated state at a charge of +3, though one there may be stable. It may lie far lower, so any formation energy below may be far too high, and any charge beyond those that were calculated is a guess. As the Fermi level rises through the gap, the defect's charge goes from 0 to −1. (0/−1) lies 0.53 eV above the valence-band top and 2.22 eV below the conduction-band bottom: its hole traps itself on a single S (one with 2 In and 2 Mg neighbours). That comes from the closed shell's own orbital, counted from the band edge, which avoids the self-interaction that spreads such a carrier. This level moves with that edge, so HSE06's shift is no part of its depth. In our tests a carrier that spreads this far over its neighbours came out 0.2 to 0.3 eV too deep in a cell of the usual size.", "At a charge of −1, it has 6 S at 2.60 Å, where In had 6 S at 2.63 Å. At a charge of 0 the defect has the trapped hole. 51% of its orbital is on one S, with 16% in all on two more S nearby. The first S's 2 bonds to Mg, of 2.44 to 2.60 Å, lengthen by between 0.04 and 0.30 Å, and its 2 bonds to In, of 2.60 Å, lengthen by between 0.08 and 0.11 Å.", "Formation energy, not settled: 0.45 eV with the Fermi level in mid-gap (1.29 eV at the valence-band top and −0.92 eV at the conduction-band bottom), under the conditions of growth that favour the defect most, with chemical potentials, counted from the elements at 0 K, of −3.35 eV for Mg and −1.98 eV for In, in equilibrium with elemental S and solid MgS from the Materials Project. Under the conditions that favour it least, it costs 0.71 eV more. Where the energy is below zero, the defect would form until it had moved the Fermi level.", "At a charge of 0 the defect can capture an electron from the conduction-band bottom, which frees 2.22 eV. Its luminescence isn't settled, since its levels aren't, so these numbers are only for information. The atoms then move, by 2.5 amu^½ Å in mass-weighted distance, and give 0.45 eV to phonons, so the emission peaks at 1.77 eV. Of that relaxation, 0.15 eV is the correction for the cell's size, mostly for the ions' polarisation beyond it. The motion and its forces are only those within the cell. By the forces that set off that motion, the phonons' mean energy is 28 meV, and so the Huang–Rhys factor is 16. That makes the band 0.26 eV wide at half its height in the cold, and 0.37 eV at 300 K. The two states' parabolas cross 1.8 eV up, which is the classical barrier to capture without light. Any error in HSE06's gap passes into these energies.", "At a charge of +3 and +2 at least one starting structure didn't settle, or rearranged the whole cell, and is left out.", "These further numbers aren't settled. A state at a charge of +2 isn't counted, since this method can't put a further, loosely held hole on the same footing as the trapped first one. A state at a charge of +3 isn't counted, since the whole cell rearranged. If they are counted, then by r²SCAN's own states, at +3, +2, +1 and −1, without the trapped one, (+2/−1) lies 0.12 eV above the valence-band top, and the uncounted state at a charge of +3 misses being stable by 0.93 eV. A carrier in a wide orbital is counted from its band edge there, and moves with it from r²SCAN to HSE06. The energy of so spread a hole depends on the cell. At its one k-point, the perfect crystal's highest filled level lies 0.07 eV below the valence-band top.", "The remaining notes are on the crystal's structure and ground state.", "Only estimates put some other structures of this formula higher, so one may still be lower. They rest partly on a stored DFT result in our DFT code's r²SCAN+rVV10, shifted by a fit to the scale of our DFT code's r²SCAN, and partly on a structure that a learned potential relaxed, and DFT didn't."], "on_the_method": {"known_error": "This sort of defect wasn't checked systematically, but donors' levels deeper than 0.1 eV were 0.4 eV from measured ones on average, and anion vacancies' 0.6 eV; formation energies were 0.5 eV off for Schottky and Frenkel pairs, nearly all in halides, and a like calculation of neutral oxygen vacancies was 0.8 eV off."}}, "run_times": {"this_property": ["Our DFT code, r²SCAN single point (14 atoms, 3×3×3 k-mesh): 3 s on 4 vCPUs (Intel Xeon 6975P-C).", "Our DFT code, HSE06 single point with band energies (14 atoms, 3×3×3 k-mesh, bands at 1 k-point): 76 s on 16 vCPUs (AMD EPYC).", "Our DFT code, r²SCAN single point with band energies (14 atoms, 4×4×4 k-mesh, bands at 4 k-points): 6 s on 4 vCPUs (AMD EPYC).", "Our DFT code, r²SCAN DFPT Γ-point phonons, permittivity and Born charges with their ground state (14 atoms, 4×4×4 k-mesh, further k-points of its own for the field's response): 32 s on 16 vCPUs (AMD EPYC).", "pydefect, finite-size charge corrections, 21 runs: 1 to 4 s each on 4 vCPUs, summing to 51 s.", "Its runs, timed or not, include those on the perfect crystal, and any on an element, but not those behind its hull of competing phases."]}}